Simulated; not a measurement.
{"formula": "Ba2Cu(BO3)2", "space_group": "C2/m", "property": "electric field gradients and quadrupole couplings", "method": {"name": "r²SCAN+U (U = 3 eV on Cu)", "program": "dft", "known_error": "In our tests on 74 crystals, none a known magnet or with a U, 83 quadrupole couplings lay typically 10% from the measured ones, but small ones can be far off, and in four salts with nearly degenerate d orbitals Fe's Mössbauer splittings were mostly 1.6 to 3 times too large."}, "notes": ["The gradients are for atoms at rest. Vzz is the tensor's principal value of largest size. A coupling is the size of eQVzz/h, for the isotope's tabulated quadrupole moment Q (Stone, IAEA, INDC(NDS)-0833, 2021). A site's number counts its element's sites in the structure's order.", "The gradients are those of the magnetic state, whose order, uneven filling of the orbitals or slight distortion can give a site a gradient or an asymmetry that the structure's symmetry forbids. Where it makes a site's atoms differ, the largest is given. An NQR line leaves out the hyperfine field of that order, which would split it.", "The remaining notes are on the crystal's structure and ground state.", "In our tests on ten oxides and oxychlorides of divalent Cu, the gap in r²SCAN with a U missed measured ones by 0.4 eV on average, and was from 1.0 too narrow to 0.4 too wide.", "r²SCAN+U can choose the wrong magnetic order, or give one to a crystal that really has none."], "caution": "Some of these results are doubtful; see the notes after them.", "structure": {"cell": {"a": 10.635, "b": 5.054, "c": 6.175, "beta": 115.51}, "sites": [["Ba", "4i", 0.1949, 0, 0.6949], ["Cu", "2a", 0, 0, 0], ["B", "4i", 0.4796, 0, 0.2232], ["O", "4i", 0.3419, 0, 0.1706], ["O", "8j", 0.0543, 0.2646, 0.2551]], "relaxed_in": "r²SCAN+U (U = 3 eV on Cu)", "starting_structure": "a calculated one from the Alexandria database"}, "values": {"sites": {"Ba": {"Vzz_1e21_V_per_m2": 11.1, "asymmetry": 0.12, "isotope": "137Ba", "quadrupole_coupling_size_MHz": 63.3, "highest_NQR_line_MHz": 31.7}, "Cu": {"Vzz_1e21_V_per_m2": -6.06, "asymmetry": 0.16, "Vzz_axis": "at 86° to its shortest bond (to O)", "isotope": "63Cu", "quadrupole_coupling_size_MHz": 32.2, "highest_NQR_line_MHz": 16.2}, "B": {"Vzz_1e21_V_per_m2": 2.72, "asymmetry": 0.22, "isotope": "11B", "quadrupole_coupling_size_MHz": 2.67, "highest_NQR_line_MHz": 1.34}, "O1": {"Vzz_1e21_V_per_m2": -6.06, "asymmetry": 0.51, "isotope": "17O", "quadrupole_coupling_size_MHz": 3.75, "highest_NQR_line_MHz": 1.08}, "O2": {"Vzz_1e21_V_per_m2": 6.61, "asymmetry": 0.96, "isotope": "17O", "quadrupole_coupling_size_MHz": 4.09, "highest_NQR_line_MHz": 1.09}}}, "ground_state": {"method": "r²SCAN+U", "program": "dft", "energy_above_hull_meV_per_atom": 7, "magnetic_order": "antiferromagnetic"}, "notes_on_the_results": {"notes": ["By Löwdin's projections, Cu's d orbitals hold 9.30 electrons, and dxy + dx²−y² − (dxz + dyz)/2 − dz² is −0.58, with z along the axis of Vzz. These counts move charge from anions to cations, so they compare only between sites with like neighbours, and to about 0.03 electron. A positive imbalance makes Vzz more positive, but uneven p orbitals, which aren't counted, often outweigh it.", "Where the asymmetry is near 1, Vzz's sign and axis say little.", "The remaining notes are on the crystal's structure and ground state.", "The crystal lies 7 meV per atom above another structure of this formula, one from the Materials Project in space group Pnma.", "The electrons with a U may settle in several states, and this is the lowest that a search found in this cell."]}, "run_times": {"this_property": ["r²SCAN+U single point with electric field gradients (22 atoms, 140 k-points, spin-polarised): 36 s on 16 vCPUs (AMD EPYC).", "r²SCAN+U single point (22 atoms, 140 k-points, spin-polarised): 68 s on 16 vCPUs (AMD EPYC).", "Together these used 28 vCPU-minutes."]}}